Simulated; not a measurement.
{"formula": "Ce3Pd3Bi4", "space_group": "Fdd2", "property": "the elastic constants, and the bulk, shear and Young's moduli, in HSE06", "method": {"name": "small strains in HSE06, starting from the crystal as relaxed in HSE06", "program": "dft", "run_in": "HSE06", "as_run": ["There are no elastic constants in HSE06. It has moments and next to no gap there, and r²SCAN doesn't end in one state on the two k-meshes, so it can't correct for the coarse one."], "in_general": "The crystal is relaxed in HSE06, with D3 dispersion if its ground state is in HSE06+D3 or has layers, chains or molecules, and strained slightly along each independent direction, in its magnetic order. Each cell's atoms are relaxed on a coarse k-mesh, and r²SCAN's change of stress on a fine one corrects for that, except in magnetic, correlated or nearly gapless insulators. The moduli are Hill's means at 0 K. The DFT code relaxes the crystal and each strained cell's atoms, and gives the stresses. Our own scripts combine them and fit the constants."}, "values": {"bulk_modulus_in_HSE06_in_GPa": null, "shear_modulus_in_HSE06_in_GPa": null, "Young's_modulus_in_HSE06_in_GPa": null}, "structure": {"cell": {"a": 14.076, "b": 14.595, "c": 10.163}, "sites": [["Ce", "8a", 0, 0, 0], ["Ce", "16b", 0.0601, 0.1851, 0.6356], ["Pd", "8a", 0, 0, 0.5047], ["Pd", "16b", 0.0649, 0.3107, 0.3857], ["Bi", "16b", 0.0477, 0.1265, 0.3087], ["Bi", "16b", 0.1233, 0.4577, 0.2185]], "relaxed_in": "HSE06", "starting_structure": "a calculated one from the Materials Project"}, "notes_on_the_results": {"notes": ["There are no elastic constants in HSE06. It has moments and next to no gap there, and r²SCAN doesn't end in one state on the two k-meshes, so it can't correct for the coarse one."], "on_the_method": {"caveats": ["Its ground state is ferrimagnetic by opposed spins, unequal in size or number, on sites that are all alike in the starting structure."]}}}